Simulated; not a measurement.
{"title": "The residual resistivity of amorphous Ta48C12N40", "composition, at.%": {"Ta": 47.9, "C": 12.1, "N": 40.0}, "series": ["The residual resistivity of amorphous Ta–C–N with Ta:C about 4:1", "The residual resistivity of amorphous Ta–C–N with about 40 at.% N"], "method": "The Kubo–Greenwood formula, summed by our own script on the levels and velocities of plane-wave PAW DFT in VASP 6.6.1, in r²SCAN, PBEsol and LDA, all on structures that PBEsol relaxed at 520 eV on 2×2×2 k-points. Each method has one self-consistent run on each cell, on 8 other inequivalent k-points, at 400 eV, with a Gaussian smearing of 0.1 eV and the PBE PAW datasets C, N and Ta. The runs have no spin, and no moments were tried. A periodic cell conducts perfectly by itself, so each one's conductivity, as a mean over directions, was summed with an added scattering rate η of 0.1 to 0.5 eV (a Lorentzian's half width), and fitted to 1/(ρ + aη) + cη. The result is the cells' mean ρ, and the extrapolation is our own. The atoms are at rest, so it leaves out phonons, as well as grain boundaries, surfaces, spin–orbit coupling and localisation beyond the cell.", "structures found by": "Three glasses of 140 atoms in a cube were quenched on the learned potential PET-MAD-XS, which has no spin, with every mass set to 40 u. Each random packing was held at 4200 K for 4 ps, cooled to 1260 K at a fixed volume, in 20 ps, and then further at zero pressure. The learned potential PET-MAD relaxed its atoms, and PBEsol then relaxed those and its volume. That is a far faster quench than any real one, and a deposited film may be less dense, differently ordered, partly crystalline or of several phases.", "our tests": "We haven't tested the size of the glass's cell, or the speed of its quench.", "lab check": "This method missed its lab check on glasses. r²SCAN (or PBEsol, for one with moments) was off by a factor of 1.5 on average, where our limit for passing is 1.35, against the measured resistivities of 14 amorphous alloys of transition metals with Si, Al or N. It was too low for 12 of them, and sevenfold too low for the richest in Si. It also put two of Ti with Si in the wrong order, among three pairs that differ only in composition. All were of two elements, only one had N, and none had Cu, Ru, Rh, Ir, B, C, O or two transition metals.", "doubts": ["Some of these results are doubtful; see the notes after them."], "results": {"r²SCAN": {"the residual resistivity, in µΩ·cm": 313, "the same from each cell alone, µΩ·cm": [302, 326, 312], "the same from η of 0.2 to 0.6 eV, µΩ·cm": 318, "states at the Fermi level, per eV and atom": 0.29}, "PBEsol": {"the residual resistivity, in µΩ·cm": 287, "the same from each cell alone, µΩ·cm": [286, 295, 281], "the same from η of 0.2 to 0.6 eV, µΩ·cm": 290, "states at the Fermi level, per eV and atom": 0.32}, "LDA": {"the residual resistivity, in µΩ·cm": 285, "the same from each cell alone, µΩ·cm": [284, 292, 280], "the same from η of 0.2 to 0.6 eV, µΩ·cm": 288, "states at the Fermi level, per eV and atom": 0.32}}, "the methods' range, as % of their mean": 9, "each element's rough share of the states at the Fermi level within the atoms' spheres, in r²SCAN, %": {"Ta": 87, "C": 3, "N": 10}, "the relaxed cells, in PBEsol": {"density, g/cm³": 12.6, "shortest and typical distance from an atom of the first element to the nearest of the second, Å": {"C–C": [1.46, 3.09], "C–N": [2.37, 2.79], "C–Ta": [2.0, 2.1], "N–N": [2.34, 2.67], "N–Ta": [1.92, 2.03], "Ta–Ta": [2.67, 2.86]}}, "the first cell": {"vectors, Å": [[12.029, 0.0, 0.0], [0.0, 12.029, 0.0], [0.0, 0.0, 12.029]], "atoms, Å": [["C", 6.55, 3.64, 0.38], ["C", 3.66, 6.77, 1.78], ["C", 3.65, 10.19, 8.88], ["C", 10.14, 11.6, 9.0], ["C", 1.11, 5.72, 9.2], ["C", 11.0, 1.23, 6.18], ["C", 11.6, 3.15, 3.24], ["C", 1.89, 5.05, 3.4], ["C", 7.59, 6.07, 8.76], ["C", 5.0, 7.38, 7.37], ["C", 3.22, 10.46, 12.02], ["C", 4.49, 7.73, 4.61], ["C", 10.58, 6.5, 7.78], ["C", 11.94, 8.14, 11.08], ["C", 7.28, 9.39, 6.68], ["C", 5.1, 3.74, 8.37], ["C", 5.18, 9.44, 2.27], ["N", 7.13, 2.1, 5.93], ["N", 11.28, 9.9, 5.42], ["N", 10.74, 3.17, 8.44], ["N", 2.78, 10.82, 2.78], ["N", 3.9, 3.61, 5.67], ["N", 6.44, 1.86, 10.43], ["N", 9.34, 1.79, 10.74], ["N", 11.9, 3.74, 11.27], ["N", 2.66, 6.18, 5.98], ["N", 4.63, 0.43, 1.53], ["N", 8.72, 9.25, 9.0], ["N", 8.16, 4.36, 3.7], ["N", 9.39, 10.12, 3.29], ["N", 10.55, 8.5, 1.87], ["N", 12.0, 11.55, 11.92], ["N", 1.18, 3.04, 7.13], ["N", 0.01, 11.63, 2.92], ["N", 6.24, 6.02, 11.24], ["N", 0.62, 1.73, 10.34], ["N", 7.73, 1.89, 2.3], ["N", 3.23, 1.42, 11.57], ["N", 9.81, 5.04, 10.4], ["N", 7.97, 3.17, 8.77], ["N", 7.08, 11.32, 1.89], ["N", 7.35, 7.74, 3.6], ["N", 1.68, 2.04, 4.48], ["N", 9.78, 0.29, 0.91], ["N", 0.99, 1.77, 1.11], ["N", 1.36, 8.27, 7.26], ["N", 0.53, 7.79, 3.67], ["N", 8.94, 6.26, 0.82], ["N", 4.56, 3.91, 11.16], ["N", 10.08, 6.45, 3.71], ["N", 6.29, 5.67, 2.18], ["N", 9.72, 3.04, 0.83], ["N", 2.38, 9.18, 4.87], ["N", 9.26, 4.34, 6.31], ["N", 3.71, 7.0, 10.06], ["N", 3.21, 1.01, 6.43], ["N", 6.3, 5.59, 5.7], ["N", 1.0, 11.66, 7.76], ["N", 2.25, 5.15, 11.4], ["N", 5.86, 8.76, 10.02], ["N", 4.42, 10.19, 6.34], ["N", 2.51, 3.12, 9.49], ["N", 5.06, 2.6, 3.15], ["N", 6.22, 11.82, 7.89], ["N", 11.88, 5.96, 1.35], ["N", 9.64, 1.38, 3.86], ["N", 9.51, 8.04, 5.73], ["N", 7.61, 11.64, 4.43], ["N", 12.0, 5.11, 5.51], ["N", 3.09, 3.79, 1.33], ["N", 9.64, 9.82, 11.54], ["N", 7.08, 10.92, 11.49], ["N", 4.81, 0.09, 4.46], ["Ta", 5.54, 9.3, 7.94], ["Ta", 0.57, 3.67, 9.12], ["Ta", 6.22, 11.21, 5.84], ["Ta", 11.0, 10.57, 1.53], ["Ta", 11.73, 5.21, 3.28], ["Ta", 6.6, 3.64, 2.45], ["Ta", 6.51, 4.06, 10.18], ["Ta", 5.69, 6.83, 9.32], ["Ta", 9.45, 1.7, 8.77], ["Ta", 6.28, 11.98, 9.99], ["Ta", 7.94, 2.15, 0.15], ["Ta", 4.53, 5.36, 6.77], ["Ta", 10.21, 6.05, 5.73], ["Ta", 4.38, 2.22, 9.96], ["Ta", 6.3, 7.63, 5.6], ["Ta", 10.04, 7.99, 0.07], ["Ta", 1.98, 5.56, 1.31], ["Ta", 0.07, 11.98, 9.82], ["Ta", 3.22, 8.19, 6.41], ["Ta", 1.8, 3.03, 11.62], ["Ta", 3.26, 11.73, 10.41], ["Ta", 3.71, 1.89, 4.61], ["Ta", 11.21, 6.54, 9.74], ["Ta", 4.44, 2.47, 0.9], ["Ta", 4.15, 10.06, 4.19], ["Ta", 3.91, 8.97, 10.55], ["Ta", 8.22, 6.21, 10.92], ["Ta", 11.33, 8.46, 6.99], ["Ta", 2.5, 7.08, 3.77], ["Ta", 8.81, 11.98, 2.66], ["Ta", 1.16, 1.16, 6.39], ["Ta", 7.48, 4.05, 5.57], ["Ta", 6.0, 0.72, 2.96], ["Ta", 8.21, 11.01, 8.06], ["Ta", 8.91, 0.95, 5.72], ["Ta", 8.97, 10.12, 5.45], ["Ta", 9.25, 4.84, 8.46], ["Ta", 11.03, 11.32, 7.02], ["Ta", 9.15, 11.7, 10.95], ["Ta", 1.09, 9.99, 3.59], ["Ta", 1.91, 4.29, 5.32], ["Ta", 7.73, 9.2, 10.64], ["Ta", 11.67, 1.19, 4.05], ["Ta", 8.67, 7.8, 7.71], ["Ta", 11.18, 3.35, 6.47], ["Ta", 0.51, 8.0, 1.55], ["Ta", 1.1, 9.93, 11.53], ["Ta", 0.85, 6.23, 7.15], ["Ta", 5.35, 7.44, 2.8], ["Ta", 3.3, 2.76, 7.58], ["Ta", 3.42, 4.99, 9.7], ["Ta", 10.57, 4.79, 0.28], ["Ta", 11.22, 1.63, 11.96], ["Ta", 6.59, 2.04, 7.86], ["Ta", 9.54, 3.09, 2.82], ["Ta", 5.42, 10.83, 0.67], ["Ta", 2.56, 0.14, 1.2], ["Ta", 1.72, 2.95, 2.64], ["Ta", 10.64, 8.47, 3.9], ["Ta", 5.01, 5.31, 0.64], ["Ta", 10.71, 9.44, 9.56], ["Ta", 1.51, 9.88, 8.52], ["Ta", 4.18, 11.92, 7.76], ["Ta", 1.78, 7.07, 10.83], ["Ta", 7.1, 9.81, 3.29], ["Ta", 3.19, 9.01, 1.5], ["Ta", 8.3, 6.19, 2.72]]}, "notes_on_the_results": {"doubts": ["Above about 300 µΩ·cm, localisation and the functionals' too small gaps matter, so the true value may be far higher.", "Up to 2 of a cell's light atoms ended within 1.6 Å of another, and so are bonded to each other."]}, "run_times": ["melting and quenching, on the learned potential PET-MAD-XS, 3 runs (140 atoms): 1,828 to 1,856 s each on 4 vCPUs (AMD EPYC).", "relaxations with the learned potential PET-MAD, and not DFT, 3 runs (140 atoms): 27 to 41 s each on 4 vCPUs (AMD EPYC).", "PBEsol relaxation, in VASP, 6 runs (140 atoms): 353 to 1,960 s each on 32 vCPUs (AMD EPYC, Intel Xeon).", "r²SCAN single point with optical matrix elements, in VASP, 3 runs (140 atoms): 484 to 775 s each on 32 vCPUs (AMD EPYC).", "PBEsol single point with optical matrix elements, in VASP, 3 runs (140 atoms): 310 to 561 s each on 32 vCPUs (Intel Xeon).", "LDA single point with optical matrix elements, in VASP, 3 runs (140 atoms): 525 to 572 s each on 32 vCPUs (AMD EPYC, Intel Xeon)."]}